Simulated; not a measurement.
{"series": "The ions of HfCpMeₙ, in the gas", "what_changes": "the number of Me ligands, n", "about": "These values are gathered from the members' own records, and the series may have further members that aren't given here. A pair of members is compared in the methods that have both. The methods disagree on it if two put it in opposite orders, each by more than any stated margin, and it's otherwise too close to tell if one is within that margin. Signs are counted likewise. A percentage is null where the mean size is within the margin. Agreement between methods doesn't show that they're right.", "quantities": [{"quantity": "the vertical ionisation energy, in eV", "methods_and_checks": ["Single points in PySCF, in a triple-zeta basis with diffuse functions (quadruple zeta for CCSD(T)), on ωB97X-D3(BJ) structures, with a shared spin–orbit shift and, unless the value is vertical, zero-point energy. A member may never have been made. The check that follows covers only the members that are marked as within it. On 24 measured vertical ionisation energies of transition metals' compounds (d⁰ and d¹⁰ halides and oxides, metallocenes and two carbonyls), ωB97M-V is off by a mean of 0.22 eV (2.3%), which passes the limit of 5% that was set beforehand, as do its trends."], "members": [{"member": "HfCp", "note": "In ωB97M-V, HfCp⁺ at the neutral's structure is a mixture of spins (⟨S²⟩ is 0.57, against 0.00 for a pure singlet), and no energy is corrected for that. In the reference determinant of CCSD(T), HfCp is a mixture of spins (⟨S²⟩ is 0.97, against 0.75 for a pure doublet), which makes CCSD(T) and B2GP-PLYP-D3(BJ) less sure.", "ωB97M-V": 6.02, "PBE0-D3(BJ)": 5.97, "r²SCAN-D4": 5.97, "B2GP-PLYP-D3(BJ)": 5.98, "CCSD(T)": 6.2}, {"member": "HfCpMe", "note": "In ωB97M-V, HfCpMe is a mixture of spins (⟨S²⟩ is 0.41, against 0.00 for a pure singlet), and no energy is corrected for that.", "ωB97M-V": 6.44, "PBE0-D3(BJ)": 6.37, "r²SCAN-D4": 6.49, "B2GP-PLYP-D3(BJ)": 6.3, "CCSD(T)": 6.41}, {"member": "HfCpMe2", "ωB97M-V": 6.16, "PBE0-D3(BJ)": 6.2, "r²SCAN-D4": 6.31, "B2GP-PLYP-D3(BJ)": 6.18, "CCSD(T)": 6.22}, {"member": "HfCpMe3", "ωB97M-V": 9.05, "PBE0-D3(BJ)": 8.59, "r²SCAN-D4": 8.35, "B2GP-PLYP-D3(BJ)": 8.86}], "agreement": {"margin": 0.05, "all methods": {"on_each_member's_sign": {"agree": 4, "disagree": 0}, "on_each_pair's_order": {"agree": 5, "disagree": 0, "too_close_to_tell": 1}}, "PBE0-D3(BJ) against ωB97M-V": {"on_each_member's_sign": {"agree": 4, "disagree": 0}, "on_each_pair's_order": {"agree": 6, "disagree": 0}, "mean_difference": -0.135, "mean_absolute_difference_as_percent_of_the_mean_size": 2.2, "mean_absolute_difference_in_changes_between_members_as_percent_of_their_mean_size": 16.2}, "r²SCAN-D4 against ωB97M-V": {"on_each_member's_sign": {"agree": 4, "disagree": 0}, "on_each_pair's_order": {"agree": 6, "disagree": 0}, "mean_difference": -0.138, "mean_absolute_difference_as_percent_of_the_mean_size": 3.4, "mean_absolute_difference_in_changes_between_members_as_percent_of_their_mean_size": 28.3}, "B2GP-PLYP-D3(BJ) against ωB97M-V": {"on_each_member's_sign": {"agree": 4, "disagree": 0}, "on_each_pair's_order": {"agree": 6, "disagree": 0}, "mean_difference": -0.0875, "mean_absolute_difference_as_percent_of_the_mean_size": 1.4, "mean_absolute_difference_in_changes_between_members_as_percent_of_their_mean_size": 7.8}, "CCSD(T) against ωB97M-V": {"on_each_member's_sign": {"agree": 3, "disagree": 0}, "on_each_pair's_order": {"agree": 2, "disagree": 0, "too_close_to_tell": 1}, "mean_difference": 0.07, "mean_absolute_difference_as_percent_of_the_mean_size": 1.5, "mean_absolute_difference_in_changes_between_members_as_percent_of_their_mean_size": 50.0}}}, {"quantity": "the adiabatic ionisation energy, in eV", "methods_and_checks": ["Single points in PySCF, in a triple-zeta basis with diffuse functions (quadruple zeta for CCSD(T)), on ωB97X-D3(BJ) structures, with a shared spin–orbit shift and, unless the value is vertical, zero-point energy. A member may never have been made. Each ion has the lowest form that any start reached. Other isomers weren't searched for, and may lie lower. The check that follows covers only the members that are marked as within it. On 23 measured adiabatic ionisation energies of transition metals' compounds (small oxides, carbonyls, Cp compounds and three monofluorides), ωB97M-V is off by a mean of 0.22 eV (2.9%), which passes the limit of 5% that was set beforehand, as do its trends."], "members": [{"member": "HfCp", "note": "The methods disagree on the spin of HfCp⁺: the triplet is lower in PBE0-D3(BJ) and r²SCAN-D4, by up to 0.08 eV. The relaxed HfCp⁺ is taken as the singlet in every method. In the reference determinant of CCSD(T), HfCp is a mixture of spins (⟨S²⟩ is 0.97, against 0.75 for a pure doublet), which makes CCSD(T) and B2GP-PLYP-D3(BJ) less sure. Its own record has more doubts.", "ωB97M-V": 5.97, "PBE0-D3(BJ)": 5.9, "r²SCAN-D4": 5.9, "B2GP-PLYP-D3(BJ)": 5.93, "CCSD(T)": 6.16}, {"member": "HfCpMe", "note": "In ωB97M-V, HfCpMe is a mixture of spins (⟨S²⟩ is 0.41, against 0.00 for a pure singlet), and no energy is corrected for that.", "ωB97M-V": 6.09, "PBE0-D3(BJ)": 5.91, "r²SCAN-D4": 5.92, "B2GP-PLYP-D3(BJ)": 5.97, "CCSD(T)": 6.1}, {"member": "HfCpMe2", "ωB97M-V": 5.93, "PBE0-D3(BJ)": 5.89, "r²SCAN-D4": 5.96, "B2GP-PLYP-D3(BJ)": 5.92, "CCSD(T)": 6.0}, {"member": "HfCpMe3", "ωB97M-V": 8.4, "PBE0-D3(BJ)": 8.21, "r²SCAN-D4": 8.12, "B2GP-PLYP-D3(BJ)": 8.3}], "agreement": {"margin": 0.05, "all methods": {"on_each_member's_sign": {"agree": 4, "disagree": 0}, "on_each_pair's_order": {"agree": 3, "disagree": 2, "too_close_to_tell": 1}}, "PBE0-D3(BJ) against ωB97M-V": {"on_each_member's_sign": {"agree": 4, "disagree": 0}, "on_each_pair's_order": {"agree": 3, "disagree": 0, "too_close_to_tell": 3}, "mean_difference": -0.12, "mean_absolute_difference_as_percent_of_the_mean_size": 1.8, "mean_absolute_difference_in_changes_between_members_as_percent_of_their_mean_size": 7.4}, "r²SCAN-D4 against ωB97M-V": {"on_each_member's_sign": {"agree": 4, "disagree": 0}, "on_each_pair's_order": {"agree": 3, "disagree": 0, "too_close_to_tell": 3}, "mean_difference": -0.123, "mean_absolute_difference_as_percent_of_the_mean_size": 2.1, "mean_absolute_difference_in_changes_between_members_as_percent_of_their_mean_size": 13.7}, "B2GP-PLYP-D3(BJ) against ωB97M-V": {"on_each_member's_sign": {"agree": 4, "disagree": 0}, "on_each_pair's_order": {"agree": 3, "disagree": 0, "too_close_to_tell": 3}, "mean_difference": -0.0675, "mean_absolute_difference_as_percent_of_the_mean_size": 1.0, "mean_absolute_difference_in_changes_between_members_as_percent_of_their_mean_size": 5.2}, "CCSD(T) against ωB97M-V": {"on_each_member's_sign": {"agree": 3, "disagree": 0}, "on_each_pair's_order": {"agree": 1, "disagree": 1, "too_close_to_tell": 1}, "mean_difference": 0.09, "mean_absolute_difference_as_percent_of_the_mean_size": 1.5, "mean_absolute_difference_in_changes_between_members_as_percent_of_their_mean_size": 112.5}}}, {"quantity": "the adiabatic electron affinity, in eV", "methods_and_checks": ["Single points in PySCF, in a triple-zeta basis with diffuse functions (quadruple zeta for CCSD(T)), on ωB97X-D3(BJ) structures, with a shared spin–orbit shift and, unless the value is vertical, zero-point energy. A member may never have been made. Each ion has the lowest form that any start reached. Other isomers weren't searched for, and may lie lower. The check that follows covers only the members that are marked as within it. On 36 measured adiabatic electron affinities of transition metals' compounds (mostly oxides and carbonyls, with only two halides), ωB97M-V is off by a mean of 0.20 eV (9.8%), which passes the limit of 12% that was set beforehand, as do its trends."], "members": [{"member": "HfCp", "note": "HfCp⁻ holds its electron so weakly that more diffuse functions might bind it markedly more. In the reference determinant of CCSD(T), HfCp is a mixture of spins (⟨S²⟩ is 0.97, against 0.75 for a pure doublet), which makes CCSD(T) and B2GP-PLYP-D3(BJ) less sure. Its own record has more doubts.", "ωB97M-V": 0.23, "PBE0-D3(BJ)": 0.49, "r²SCAN-D4": 0.54, "B2GP-PLYP-D3(BJ)": 0.29, "CCSD(T)": 0.39}, {"member": "HfCpMe", "note": "In ωB97M-V, HfCpMe is a mixture of spins (⟨S²⟩ is 0.41, against 0.00 for a pure singlet), and no energy is corrected for that. In the reference determinant of B2GP-PLYP-D3(BJ), HfCpMe⁻ is a mixture of spins (⟨S²⟩ is 0.98, against 0.75 for a pure doublet), which makes B2GP-PLYP-D3(BJ) less sure.", "ωB97M-V": 0.34, "PBE0-D3(BJ)": 0.4, "r²SCAN-D4": 0.46, "B2GP-PLYP-D3(BJ)": 0.42, "CCSD(T)": 0.57}, {"member": "HfCpMe2", "ωB97M-V": 0.25, "PBE0-D3(BJ)": 0.25, "r²SCAN-D4": 0.25, "B2GP-PLYP-D3(BJ)": 0.38, "CCSD(T)": 0.48}, {"member": "HfCpMe3", "note": "In ωB97M-V the anion lies above the neutral and a free electron, so it's at best metastable.", "ωB97M-V": -0.3, "PBE0-D3(BJ)": -0.25, "r²SCAN-D4": -0.2, "B2GP-PLYP-D3(BJ)": -0.31}], "agreement": {"margin": 0.05, "all methods": {"on_each_member's_sign": {"agree": 4, "disagree": 0}, "on_each_pair's_order": {"agree": 3, "disagree": 2, "too_close_to_tell": 1}}, "PBE0-D3(BJ) against ωB97M-V": {"on_each_member's_sign": {"agree": 4, "disagree": 0}, "on_each_pair's_order": {"agree": 4, "disagree": 1, "too_close_to_tell": 1}, "mean_difference": 0.0925, "mean_absolute_difference_as_percent_of_the_mean_size": 33.0, "mean_absolute_difference_in_changes_between_members_as_percent_of_their_mean_size": 40.7}, "r²SCAN-D4 against ωB97M-V": {"on_each_member's_sign": {"agree": 4, "disagree": 0}, "on_each_pair's_order": {"agree": 4, "disagree": 1, "too_close_to_tell": 1}, "mean_difference": 0.133, "mean_absolute_difference_as_percent_of_the_mean_size": 47.3, "mean_absolute_difference_in_changes_between_members_as_percent_of_their_mean_size": 49.0}, "B2GP-PLYP-D3(BJ) against ωB97M-V": {"on_each_member's_sign": {"agree": 4, "disagree": 0}, "on_each_pair's_order": {"agree": 4, "disagree": 0, "too_close_to_tell": 2}, "mean_difference": 0.065, "mean_absolute_difference_as_percent_of_the_mean_size": 25.0, "mean_absolute_difference_in_changes_between_members_as_percent_of_their_mean_size": 22.7}, "CCSD(T) against ωB97M-V": {"on_each_member's_sign": {"agree": 3, "disagree": 0}, "on_each_pair's_order": {"agree": 2, "disagree": 0, "too_close_to_tell": 1}, "mean_difference": 0.207, "mean_absolute_difference_as_percent_of_the_mean_size": 75.6, "mean_absolute_difference_in_changes_between_members_as_percent_of_their_mean_size": 63.6}}}, {"quantity": "the peak of the total cross section for ionisation by electrons, in Å²", "methods_and_checks": ["The binary-encounter-Bethe (BEB) model, on PySCF's Hartree–Fock orbitals with its threshold moved to DFT's ionisation energy, or on G₀W₀'s levels from ωB97X-D3(BJ). Both have core potentials beyond Ne. On 1 measured peak cross section of a transition metal's compound, BEB on Hartree–Fock's levels is off by 0.30 Å² (2.0%), but that is too few to judge."], "members": [{"member": "HfCp", "note": "In the reference determinant of CCSD(T), HfCp is a mixture of spins (⟨S²⟩ is 0.97, against 0.75 for a pure doublet), which makes CCSD(T) and B2GP-PLYP-D3(BJ) less sure.", "BEB on Hartree–Fock's levels": 17.2, "BEB on G₀W₀'s levels": 18.9}, {"member": "HfCpMe", "note": "In ωB97M-V, HfCpMe is a mixture of spins (⟨S²⟩ is 0.41, against 0.00 for a pure singlet), and no energy is corrected for that.", "BEB on Hartree–Fock's levels": 19.7, "BEB on G₀W₀'s levels": 22.0}, {"member": "HfCpMe2", "BEB on Hartree–Fock's levels": 21.9, "BEB on G₀W₀'s levels": 24.7}, {"member": "HfCpMe3", "BEB on Hartree–Fock's levels": 24.6, "BEB on G₀W₀'s levels": 27.3}], "agreement": {"BEB on G₀W₀'s levels against BEB on Hartree–Fock's levels": {"on_each_member's_sign": {"agree": 4, "disagree": 0}, "on_each_pair's_order": {"agree": 6, "disagree": 0}, "mean_difference": 2.38, "mean_absolute_difference_as_percent_of_the_mean_size": 11.4, "mean_absolute_difference_in_changes_between_members_as_percent_of_their_mean_size": 15.2}}}, {"quantity": "the mean static electronic polarisability, in Å³", "methods_and_checks": ["ωB97M-V without its VV10 term, in PySCF, with all electrons in x2c-TZVPPall and diffuse functions. The polarisability is the electronic part alone, from the dipole in small static fields. The check that follows covers only the members that are marked as within it. On 16 measured polarisabilities (of hydrides, halides, three metallocenes and OsO4), ωB97M-V is off by a mean of 0.31 Å³ (3.6%), which passes the limit of 6% that was set beforehand, as do its trends."], "members": [{"member": "HfCp", "note": "In the reference determinant of CCSD(T), HfCp is a mixture of spins (⟨S²⟩ is 0.97, against 0.75 for a pure doublet), which makes CCSD(T) and B2GP-PLYP-D3(BJ) less sure.", "ωB97M-V": 20.7}, {"member": "HfCpMe", "note": "In ωB97M-V, HfCpMe is a mixture of spins (⟨S²⟩ is 0.41, against 0.00 for a pure singlet), and no energy is corrected for that.", "ωB97M-V": 18.7}, {"member": "HfCpMe2", "ωB97M-V": 18.6}, {"member": "HfCpMe3", "ωB97M-V": 19.6}]}]}